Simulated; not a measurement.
{"formula": "CaGeO3", "space_group": "Pnma", "property": "point defect", "of": {"defect": "F on O's site", "site": ["O", "4c", 0.4882, 0.25, 0.5676]}, "method": {"name": "HSE06 supercell at one k-point, with the atoms held where r²SCAN left them after a search in PBEsol, and corrected for its size", "program": "VASP 6.6.1, with our DFT code for the band gap and the permittivities, and pydefect 0.10.1 for the correction", "known_error": "Twenty donors' levels were 0.13 eV from measured ones on average, but the eight deeper than 0.1 eV were 0.3 off and the worst 1.2."}, "notes": ["Charges from +1 to −1 were calculated, in a supercell of 80 atoms whose images lie 10.5 Å apart. There, at one mean-value k-point, away from Γ, VASP relaxed eleven defect structures with PBEsol, and then, with r²SCAN, the best at each charge that the defect held. A relaxation stops, often at its first step in the second functional, once it is predicted to gain under 4 meV more in the first or 8 meV in the second, and that gain is counted. One that runs out of steps may have up to 50 meV left. The size correction (after Kumagai and Oba) uses a static permittivity of 17.1 to 19.0 by axis. Of two sites it is on the one that is lowest at a charge of +1, by 0.01 eV in PBEsol. Its other charges were started only there, and on another site its levels may differ.", "Only the nearest neighbours are listed, so longer bonds may be left out.", "The remaining notes are on the crystal's structure and ground state.", "A real form can lie above another if it is made at high pressure or temperature. DFT can also misrank two forms, as r²SCAN puts rutile above anatase, and hcp Co above bcc.", "The gap in r²SCAN is typically 20 to 30% too narrow, by our tests."], "caution": "Some of these results are doubtful; see the notes after them.", "values": {"host_band_gap_eV": 3.88, "stable_charges": [1, 0], "transition_levels": [{"charges": "+1/0", "above_valence_band_eV": 3.86, "below_conduction_band_eV": 0.02, "kind": "shallow donor"}]}, "structure": {"cell": {"a": 5.285, "b": 7.449, "c": 5.261}, "sites": [["Ca", "4c", 0.035, 0.25, 0.493], ["Ge", "4a", 0, 0, 0], ["O", "4c", 0.4882, 0.25, 0.5676], ["O", "8d", 0.2145, 0.5351, 0.7136]], "relaxed_in": "r²SCAN", "starting_structure": "a calculated one from the Materials Project"}, "ground_state": {"method": "r²SCAN", "program": "our DFT code", "energy_above_hull_meV_per_atom": 65, "magnetic_order": "none"}, "notes_on_the_results": {"notes": ["VASP then ran HSE06 on two of the defect's structures and on the perfect cell, with the atoms held. Those are the states that were stable in r²SCAN or might become so, and the hybrid hasn't tested any other charge. The valence-band top is the perfect cell's highest level, moved by r²SCAN's step from its k-point to the true top, and the gap of 3.9 eV is HSE06's by our DFT code.", "As the Fermi level rises through the gap, the defect's charge goes from +1 to 0. (+1/0) is shallow: no deeper state of its electron was found, and a hydrogen-like model with a calculated band mass of 0.51 free-electron masses binds it by roughly 0.021 eV. No negative state was found to be stable in the gap.", "Counting from the valence-band top, the study from r²SCAN's energies, in the same gap, has (+1/0) shallow, about 0.021 eV from the conduction-band bottom by a hydrogen-like model.", "At a charge of +1, it has 2 Ge at 2.06 Å and 4 Ca at 2.35 to 2.99 Å, where O had 2 Ge at 1.90 Å and 4 Ca at 2.32 to 2.96 Å.", "In HSE06 some of the charge is in a band at a charge of 0, so that state is left out.", "At a charge of −1 the extra electrons spread widely from each of the search's usual starting structures that settled in PBEsol, whose conduction band lies too low. So four distorted starting structures were relaxed again at a k-point where that band lies 0.58 eV higher. None gave a settled structure with those electrons localised in the gap. A DX centre isn't ruled out.", "These further numbers aren't settled. A state at a charge of 0 isn't counted, since some of the charge is in a band. If it is counted, then by HSE06's own states, at +1 and 0, (+1/0) lies 0.36 eV inside the conduction band. The energy of so spread an electron depends on the cell. At its one k-point, the perfect crystal's lowest empty level lies 0.72 eV above the conduction-band bottom, and the electron gains up to 0.16 eV by exchange with itself.", "A shallow level's depth isn't the hybrid's own, since the model takes its mass and permittivity from the study in r²SCAN. HSE06 often makes so wide a gap too narrow, by a few tenths of an eV or, in the widest, by over 2 eV, so levels may lie further from one edge or both than is given, and one just inside the true gap may be missed.", "The remaining notes are on the crystal's structure and ground state.", "The crystal lies 65 meV per atom above another structure of this formula, one from the Materials Project in space group I4_1/a."]}, "run_times": {"this_property": ["Our DFT code, r²SCAN single point (20 atoms, 54 k-points): 9 s on 4 vCPUs (AMD EPYC).", "Our DFT code, HSE06 single point (20 atoms, 54 k-points): 46 s on 16 vCPUs (AMD EPYC).", "Our DFT code, r²SCAN single point with band energies (20 atoms, 96 k-points, bands at 4 k-points): 15 s on 4 vCPUs (AMD EPYC).", "Our DFT code, r²SCAN DFPT Γ-point phonons, permittivity and Born charges with their ground state (20 atoms, 72 k-points, further k-points of its own for the field's response): 61 s on 16 vCPUs (AMD EPYC).", "pydefect, finite-size charge corrections, 14 runs: 2 s each on 4 vCPUs, summing to 28 s.", "Its runs, timed or not, include those on the perfect crystal, and the semilocal search for the defect's structures."]}}